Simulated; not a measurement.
{"formula": "Cu2HgGeSe2S2", "space_group": "Fmm2", "property": "electronic permittivity and Born charges", "method": {"name": "HSE06 perturbation theory, with the ions held, on the structure from r²SCAN", "program": "dft", "known_error": "In our tests of HSE06 on 19 crystals without moments, the electronic permittivity was typically 2% from the measured one, and at worst 35% too low."}, "notes": ["The structure's stability wasn't tested in HSE06.", "The values leave out spin–orbit coupling.", "The remaining notes are on the crystal's structure and ground state.", "r²SCAN puts Cu's and Ag's filled d levels too high, so such a compound's gap is typically 0.6 to 1.1 eV too narrow, and can close."], "caution": "Some of these results are doubtful; see the notes after them.", "structure": {"cell": {"a": 7.966, "b": 8.006, "c": 10.794}, "sites": [["Cu", "8b", 0.25, 0.25, 0], ["Hg", "4a", 0, 0, 0.2334], ["Ge", "4a", 0, 0, 0.7306], ["Se", "8c", 0, 0.2288, 0.8725], ["S", "8d", 0.2246, 0, 0.6008]], "relaxed_in": "r²SCAN", "starting_structure": "a calculated one from the Open Quantum Materials Database"}, "values": {"electronic_permittivity": null, "refractive_index": null, "principal_refractive_indices": null, "birefringence": null, "reflectance_below_the_gap": null, "electronic_polarisability_Å3_per_formula_unit": null, "electronic_permittivity_tensor": null, "born_charges_e": null}, "ground_state": {"method": "r²SCAN", "program": "dft", "energy_above_hull_meV_per_atom": 23, "magnetic_order": "none"}, "notes_on_the_results": {"notes": ["The numbers that follow are only as calculated, and are too unsure to count as results. The response to a field didn't converge with the k-points of our usual mesh, and no finer one was run.", "Electronic permittivity ε∞, with the ions held: 7.93 along a, 8.71 along b and 8.20 along c, with a mean of 8.28. Well below the gap and above the vibrations, the mean gives a refractive index of 2.877, and the birefringence is 0.135.", "Born charges in e, as means over directions: Cu +0.94, Hg +2.78 (principal values +2.19, +3.02 and +3.13), Ge +2.82, Se −1.68 (principal values −2.52, −1.56 and −0.98), S −2.06 (principal values −3.01, −1.82 and −1.35).", "Where the gap without exact exchange is narrow or closed, as it is here, HSE06's electronic permittivity can be far off."]}, "run_times": {"this_property": ["HSE06 single point (8 atoms, 4×4×4 k-mesh): 35 s on 16 vCPUs (AMD EPYC).", "HSE06 DFPT permittivity and Born charges with their ground state (8 atoms, 4×4×4 k-mesh): 18 min on 16 vCPUs (AMD EPYC).", "Together these used 4.9 vCPU-hours."]}}